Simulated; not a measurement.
{"material": "amorphous SiO₂/largely crystalline HfO₂ with an oxide layer of 75% Sc and 25% Ba", "family": "dipole layers between amorphous silica and largely crystalline hafnia", "design": {"dopant": "Ba", "codopant": "Sc", "share": 75}, "added_cations_1e14_per_cm2": {"Ba": 1.81, "Sc": 5.44}, "method": "Learned potentials made this structure. NEP89 quenched the two films, and PET-MAD relaxed them, and then, with every mass set to 25 u, melted the middle of the stack at 5000 K, held it at 3200 K for 4.5 ps, cooled it to 1400 K in 9 ps and then to 100 K, and relaxed it. r²SCAN at 500 eV (PAW, Γ point, dipole correction) then relaxed it for up to 12 steps, towards 0.12 eV/Å. Atoms tagged 0 stayed where the potentials put them, and those tagged 2 moved as one body. The undoped stacks' and crystalline oxides' values were calculated beforehand in the DFT code, with the same PAW files. A threshold shift is the vacuum step of a blank, which is the same stack with a layer of HfO₂, less this stack's.", "check_against_measurements": "This method missed its check: for six elements, differences between mean shifts were 0.32 V off, where 0.25 was allowed and predicting no change gives 0.44. That supports a large change's direction, and not its size. The other quantities are unchecked. No measured shift was compared for Ba. Measured with Sc alone, in other stacks: −0.05 V for a whole film of its oxide, with fixed charge taken out (Adachi et al., ECS Transactions 11(4), 157, 2007).", "limits": "There is no silicon channel, gate metal or fixed charge, and the layer was put at the interface by hand. The potentials have no explicit long-range electrostatics. PET-MAD's energies favour large dipoles more than r²SCAN's do, so it probably exaggerates differences between layers. The slab's free faces can set its gap. The melt's height is fixed by an assumed volume for each oxide, which the added thickness mostly repeats.", "note": "This is one small glass. Its step scatters from glass to glass by 0.6 to 1.2 V, depending on the layer, so only the mean of many is a prediction. A state's shares are as the DFT code divides it among the atoms, and another division would give other shares.", "zero_of_the_shifts": "The blank only adds HfO₂ to HfO₂, which should shift nothing, yet its vacuum step lies 0.26 ± 0.05 V from that of the stack with no layer, for an unknown cause. So the zero of these shifts is unsure by about that much, and those from the blank were mostly more negative than the measured ones.", "threshold_shift_of_all_cells_V": {"mean": -0.555, "standard_error": 0.081, "cells": 128, "mean_from_the_stack_with_no_layer": -0.291}, "r2SCAN": {"vacuum_step_hafnia_less_silica_eV": -0.19, "slab_gap_eV": 4.055, "highest_filled_state_shares": {"O": 0.95, "Si": 0.0, "Hf": 0.05, "Sc": 0.0, "Ba": 0.0}, "lowest_empty_state_shares": {"O": 0.52, "Si": 0.07, "Hf": 0.2, "Sc": 0.17, "Ba": 0.04}, "threshold_shift_V": -1.238, "largest_force_left_eV_per_angstrom": 0.086, "dopants": {"Ba": {"effective_coordination_number": 7.14, "oxygen_bond_angstrom": 2.921, "share_of_its_oxygens_on_Si": 0.56, "share_of_its_oxygens_on_Hf": 0.44}, "Sc": {"effective_coordination_number": 5.0, "oxygen_bond_angstrom": 2.075, "share_of_its_oxygens_on_Si": 0.19, "share_of_its_oxygens_on_Hf": 0.81}}, "Si_O_Si_bridges": 44, "oxygens_on_one_Si": 8, "O_O_bonds": 0}, "structure_from_the_learned_potentials": {"cell_angstrom": [10.5, 10.5, 29.0], "elements": "O Si Si Si O O O Si O O O Si Si O Si O Si Si Si O Si O O Si O O O Si Si O O O O O Si O O Si O O Si O O O O Si O O Si O O O O Si O Si O O O Si Si O O Si O O O O O O O O O O O O O O O Hf O O O Hf O O O Hf O O Hf O Hf O O O O Hf O O O Hf O O Hf O O Hf Hf Hf O O O Hf O Hf O O O O O Hf Hf Hf Hf O O O Hf Hf O O Hf O O O Hf Hf Hf O Hf O O O Sc O Ba O Sc O O Ba Sc O O O Sc Sc O O O Sc O", "tags": "0011110000011011100100011010011000111010011111001101010011111000110111101221211111121212122121112112222112212112212122121212211112221222112122211111111111111111111", "positions_angstrom": [[3.377, 3.662, 5.929], [4.443, 4.417, 6.913], [7.285, 6.695, 9.067], [3.748, 8.192, 11.809], [7.555, 6.892, 12.878], [0.384, 6.646, 12.287], [4.053, 10.207, 8.378], [3.452, 9.07, 7.375], [10.32, 10.194, 5.743], [0.429, 7.787, 7.026], [9.6, 4.135, 7.241], [0.642, 6.517, 13.912], [4.385, 10.163, 9.955], [0.727, 4.237, 5.285], [3.577, 0.366, 12.569], [3.226, 0.273, 10.966], [0.665, 7.922, 11.366], [1.226, 7.245, 8.374], [0.24, 4.218, 8.359], [6.073, 4.822, 12.573], [5.361, 7.169, 6.857], [0.87, 9.965, 8.198], [9.397, 2.346, 5.252], [8.609, 9.161, 10.532], [0.657, 1.318, 10.103], [4.699, 8.564, 6.471], [7.206, 2.004, 12.177], [9.644, 3.925, 5.654], [10.428, 0.563, 8.873], [2.165, 8.345, 11.851], [9.088, 10.374, 9.547], [4.219, 6.012, 6.79], [7.773, 5.666, 7.885], [6.551, 6.678, 5.865], [0.866, 2.811, 10.701], [5.087, 2.895, 10.594], [10.352, 3.752, 9.837], [0.819, 9.331, 6.698], [4.802, 1.404, 12.71], [2.749, 7.837, 8.213], [1.814, 3.294, 6.132], [8.291, 7.907, 9.517], [3.464, 2.474, 15.426], [2.201, 6.38, 14.368], [4.515, 6.933, 12.504], [4.529, 5.262, 12.268], [6.019, 4.172, 6.52], [0.948, 5.666, 8.471], [5.868, 1.721, 11.424], [5.727, 0.461, 10.344], [9.992, 1.498, 7.619], [9.956, 8.997, 11.56], [1.41, 1.772, 5.722], [3.882, 3.782, 10.01], [2.364, 9.515, 6.247], [7.235, 5.285, 6.375], [3.661, 4.349, 13.199], [2.415, 3.222, 10.468], [0.679, 7.733, 9.795], [9.816, 3.782, 13.244], [7.45, 5.528, 12.027], [4.112, 3.984, 8.438], [5.928, 7.349, 8.385], [10.37, 1.303, 6.038], [7.167, 5.812, 10.441], [0.359, 2.945, 12.25], [1.483, 3.366, 7.73], [7.424, 9.309, 11.621], [4.431, 8.571, 10.401], [8.68, 4.548, 12.386], [4.052, 5.242, 10.718], [8.346, 4.826, 5.259], [8.555, 1.676, 19.93], [3.408, 5.403, 21.93], [10.406, 0.152, 21.927], [8.746, 9.512, 16.561], [6.906, 7.93, 21.74], [1.632, 7.092, 20.038], [9.324, 2.76, 14.401], [3.502, 7.812, 19.612], [8.638, 6.757, 20.017], [3.243, 1.334, 17.703], [4.047, 7.024, 17.802], [10.407, 3.929, 23.316], [10.443, 1.718, 18.045], [8.656, 2.635, 23.688], [9.736, 4.165, 18.443], [1.657, 1.265, 22.21], [4.873, 3.687, 18.217], [5.156, 7.887, 23.696], [3.408, 3.927, 23.313], [10.397, 7.697, 14.69], [5.159, 1.264, 22.21], [1.926, 3.766, 19.003], [8.661, 9.33, 19.818], [6.805, 9.997, 18.244], [3.406, 2.676, 21.727], [9.646, 3.154, 16.562], [5.378, 1.44, 19.921], [1.661, 5.075, 23.747], [3.407, 0.149, 21.924], [8.657, 6.521, 22.227], [1.656, 2.635, 23.681], [1.025, 0.162, 16.128], [3.619, 7.08, 15.814], [8.657, 10.332, 23.744], [10.408, 5.405, 21.935], [6.975, 8.287, 19.66], [10.406, 9.184, 23.323], [8.83, 0.315, 18.24], [7.147, 4.687, 18.984], [5.157, 2.634, 23.682], [10.4, 2.68, 21.729], [3.068, 3.367, 17.435], [5.158, 5.074, 23.746], [10.288, 7.961, 19.624], [10.398, 7.931, 21.741], [8.654, 7.888, 23.702], [7.18, 9.671, 14.455], [6.906, 2.678, 21.728], [0.16, 9.542, 18.426], [8.656, 1.268, 22.213], [8.59, 5.741, 17.983], [5.159, 6.516, 22.224], [6.908, 3.927, 23.315], [10.139, 7.084, 17.782], [5.191, 6.573, 20.092], [8.107, 1.831, 17.004], [6.697, 9.04, 16.357], [3.407, 9.183, 23.319], [6.909, 5.403, 21.932], [1.658, 10.33, 23.741], [0.297, 2.926, 19.664], [5.156, 10.33, 23.742], [1.654, 7.888, 23.694], [8.659, 5.076, 23.748], [6.412, 8.453, 13.188], [4.764, 0.128, 18.559], [6.907, 9.182, 23.322], [1.442, 1.3, 20.133], [1.657, 6.517, 22.224], [6.908, 0.15, 21.927], [3.405, 7.928, 21.739], [6.956, 7.287, 17.785], [6.839, 2.786, 19.63], [5.148, 9.105, 19.888], [9.662, 0.122, 13.913], [1.146, 3.5, 16.25], [2.378, 4.15, 14.731], [2.377, 8.511, 16.11], [5.478, 7.744, 15.113], [6.211, 2.748, 14.655], [5.44, 5.545, 18.393], [2.989, 9.56, 18.83], [5.01, 10.222, 16.478], [3.507, 5.046, 16.185], [2.921, 0.481, 15.653], [0.34, 8.661, 16.463], [8.445, 4.755, 16.275], [4.372, 9.351, 12.835], [2.419, 0.458, 13.623], [1.557, 0.439, 18.364], [0.242, 4.897, 14.04]]}, "structure_after_r2SCAN": {"cell_angstrom": [10.5, 10.5, 29.0], "elements": "O Si Si Si O O O Si O O O Si Si O Si O Si Si Si O Si O O Si O O O Si Si O O O O O Si O O Si O O Si O O O O Si O O Si O O O O Si O Si O O O Si Si O O Si O O O O O O O O O O O O O O O Hf O O O Hf O O O Hf O O Hf O Hf O O O O Hf O O O Hf O O Hf O O Hf Hf Hf O O O Hf O Hf O O O O O Hf Hf Hf Hf O O O Hf Hf O O Hf O O O Hf Hf Hf O Hf O O O Sc O Ba O Sc O O Ba Sc O O O Sc Sc O O O Sc O", "tags": "0011110000011011100100011010011000111010011111001101010011111000110111101221211111121212122121112112222112212112212122121212211112221222112122211111111111111111111", "positions_angstrom": [[3.377, 3.662, 5.929], [4.443, 4.417, 6.913], [7.29, 6.71, 9.054], [3.716, 8.25, 11.788], [7.544, 6.941, 12.862], [0.371, 6.676, 12.203], [4.053, 10.207, 8.378], [3.452, 9.07, 7.375], [10.32, 10.194, 5.743], [0.429, 7.787, 7.026], [9.6, 4.135, 7.241], [0.615, 6.597, 13.832], [4.41, 10.207, 9.941], [0.727, 4.237, 5.285], [3.585, 0.448, 12.516], [3.246, 0.348, 10.915], [0.641, 7.975, 11.324], [1.226, 7.245, 8.374], [0.24, 4.218, 8.359], [6.048, 4.872, 12.557], [5.361, 7.169, 6.857], [0.87, 9.965, 8.198], [9.397, 2.346, 5.252], [8.589, 9.176, 10.477], [0.66, 1.318, 10.104], [4.699, 8.564, 6.471], [7.267, 2.006, 12.124], [9.644, 3.925, 5.654], [10.428, 0.563, 8.873], [2.135, 8.42, 11.8], [9.068, 10.395, 9.503], [4.219, 6.012, 6.79], [7.773, 5.666, 7.885], [6.551, 6.678, 5.865], [0.88, 2.817, 10.688], [5.111, 2.936, 10.59], [10.35, 3.738, 9.823], [0.819, 9.331, 6.698], [4.849, 1.432, 12.674], [2.749, 7.837, 8.213], [1.814, 3.294, 6.132], [8.317, 7.915, 9.454], [3.478, 2.619, 15.322], [2.174, 6.472, 14.266], [4.488, 6.985, 12.468], [4.515, 5.321, 12.21], [6.019, 4.172, 6.52], [0.948, 5.666, 8.471], [5.91, 1.754, 11.394], [5.751, 0.515, 10.292], [9.992, 1.498, 7.619], [9.926, 9.037, 11.51], [1.41, 1.772, 5.722], [3.894, 3.804, 10.01], [2.364, 9.515, 6.247], [7.235, 5.285, 6.375], [3.582, 4.4, 13.057], [2.424, 3.236, 10.45], [0.653, 7.766, 9.759], [9.804, 3.862, 13.172], [7.423, 5.581, 12.013], [4.112, 3.984, 8.438], [5.928, 7.349, 8.385], [10.37, 1.303, 6.038], [7.145, 5.856, 10.428], [0.362, 2.997, 12.224], [1.483, 3.366, 7.73], [7.373, 9.312, 11.515], [4.44, 8.622, 10.398], [8.672, 4.601, 12.294], [4.074, 5.291, 10.648], [8.346, 4.826, 5.259], [8.481, 1.895, 19.749], [3.355, 5.629, 21.763], [10.354, 0.378, 21.76], [8.725, 9.678, 16.422], [6.854, 8.156, 21.573], [1.581, 7.293, 19.873], [9.288, 2.856, 14.32], [3.45, 8.008, 19.453], [8.586, 6.96, 19.842], [3.21, 1.516, 17.578], [3.993, 7.218, 17.646], [10.355, 4.155, 23.148], [10.382, 1.907, 17.907], [8.603, 2.861, 23.52], [9.705, 4.372, 18.286], [1.604, 1.492, 22.042], [4.862, 3.863, 18.13], [5.104, 8.114, 23.528], [3.355, 4.154, 23.145], [10.373, 7.798, 14.576], [5.106, 1.491, 22.042], [1.884, 3.977, 18.87], [8.614, 9.525, 19.659], [6.769, 10.185, 18.091], [3.353, 2.902, 21.559], [9.63, 3.324, 16.438], [5.33, 1.624, 19.76], [1.608, 5.301, 23.579], [3.354, 0.376, 21.757], [8.604, 6.747, 22.06], [1.604, 2.861, 23.513], [1.002, 0.335, 16.014], [3.596, 7.227, 15.673], [8.605, 10.558, 23.576], [10.355, 5.631, 21.767], [6.931, 8.478, 19.511], [10.354, 9.411, 23.155], [8.788, 0.501, 18.106], [7.118, 4.898, 18.784], [5.104, 2.86, 23.514], [10.347, 2.906, 21.561], [3.057, 3.539, 17.343], [5.105, 5.3, 23.578], [10.241, 8.151, 19.465], [10.346, 8.158, 21.574], [8.602, 8.115, 23.535], [7.164, 9.783, 14.312], [6.853, 2.904, 21.56], [0.119, 9.732, 18.284], [8.604, 1.494, 22.045], [8.564, 5.932, 17.794], [5.107, 6.743, 22.056], [6.856, 4.153, 23.148], [10.117, 7.273, 17.623], [5.158, 6.778, 19.919], [8.068, 1.992, 16.799], [6.684, 9.201, 16.236], [3.355, 9.409, 23.152], [6.856, 5.629, 21.765], [1.606, 10.556, 23.573], [0.255, 3.131, 19.515], [5.103, 10.556, 23.574], [1.602, 8.115, 23.527], [8.606, 5.302, 23.58], [6.381, 8.51, 13.126], [4.727, 0.307, 18.416], [6.855, 9.409, 23.154], [1.384, 1.508, 19.972], [1.605, 6.744, 22.056], [6.855, 0.376, 21.76], [3.352, 8.154, 21.571], [6.921, 7.472, 17.612], [6.758, 3.02, 19.486], [5.1, 9.29, 19.726], [9.629, 0.259, 13.813], [1.142, 3.632, 16.147], [2.382, 4.248, 14.634], [2.36, 8.676, 15.912], [5.476, 7.87, 15.017], [6.255, 2.75, 14.688], [5.402, 5.747, 18.221], [2.938, 9.736, 18.648], [4.979, 10.397, 16.321], [3.527, 5.189, 16.069], [2.911, 0.623, 15.55], [0.323, 8.83, 16.33], [8.436, 4.934, 16.095], [4.327, 9.415, 12.808], [2.401, 0.592, 13.527], [1.51, 0.63, 18.221], [0.203, 4.984, 13.971]]}, "run_times": ["melt and quench of 2 cells with the learned potential PET-MAD, 64 runs (163 atoms): 2,089 to 5,390 s each on 4 vCPUs (AMD EPYC, Intel Xeon).", "r²SCAN relaxation, 128 runs (163 atoms): 116 to 1,160 s each on 16 vCPUs (AMD EPYC, Intel Xeon).", "HSE06 single point, 4 runs (163 atoms): 442 to 1,558 s each on 16 vCPUs (AMD EPYC, Intel Xeon)."]}